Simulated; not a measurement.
{"formula": "K2LiInAs2", "space_group": "Cmce", "property": "point defect", "of": {"defect": "Mg on In's site"}, "method": {"name": "HSE06 supercell at one k-point, with the atoms held where r²SCAN+rVV10 left them after a search in PBEsol, and corrected for its size", "program": "VASP 6.6.1, with our DFT code for the band gap and the permittivities, and pydefect 0.10.1 for the correction"}, "notes": ["Charges from +1 to −1 were calculated, in a supercell of 48 atoms whose images lie 11.9 Å apart. There, at one mean-value k-point, away from Γ, VASP relaxed nine defect structures with PBEsol, and then, with r²SCAN+rVV10, the best at each charge that the defect held. A relaxation stops, often at its first step in the second functional, once it is predicted to gain under 4 meV more in the first or 8 meV in the second, and that gain is counted. One that runs out of steps may have up to 50 meV left. The size correction (after Kumagai and Oba) uses a static permittivity of 9.0 to 14.0 by axis.", "Only the nearest neighbours are listed, so longer bonds may be left out.", "A shallow level's depth isn't the hybrid's own, since the model takes its mass and permittivity from the study in r²SCAN.", "The remaining notes are on the crystal's structure and ground state.", "The gap in r²SCAN+rVV10 is typically 20 to 30% too narrow, by our tests."], "values": {"host_band_gap_eV": 1.42, "stable_charges": [0, -1], "transition_levels": [{"charges": "0/-1", "above_valence_band_eV": 0.07, "below_conduction_band_eV": 1.35, "kind": "shallow acceptor"}]}, "structure": {"cell": {"a": 12.818, "b": 15.461, "c": 6.367}, "sites": [["K", "8e", 0.25, 0.1766, 0.25], ["K", "8f", 0, 0.1741, 0.7263], ["Li", "8d", 0.3805, 0, 0], ["In", "8d", 0.1319, 0, 0], ["As", "8e", 0.25, 0.3987, 0.25], ["As", "8f", 0, 0.0984, 0.2312]], "relaxed_in": "r²SCAN+rVV10", "starting_structure": "a measured one from the Crystallography Open Database"}, "ground_state": {"method": "r²SCAN+rVV10", "program": "our DFT code", "energy_above_hull_meV_per_atom": 0, "magnetic_order": "none"}, "notes_on_the_results": {"notes": ["VASP then ran HSE06 on two of the defect's structures and on the perfect cell, with the atoms held. Those are the states that were stable in r²SCAN or might become so, and the hybrid hasn't tested any other charge. The valence-band top is the perfect cell's highest level, moved by r²SCAN's step from its k-point to the true top, and the gap of 1.4 eV is HSE06's by our DFT code.", "As the Fermi level rises through the gap, the defect's charge goes from 0 to −1. (0/−1) is shallow: no deeper state of its hole was found, and a hydrogen-like model with a calculated band mass of 0.65 free-electron masses binds it by roughly 0.066 eV. No positive state was found to be stable in the gap.", "Counting from the valence-band top, the study from r²SCAN+rVV10's energies, in the same gap, has (0/−1) shallow, about 0.066 eV from the valence-band top by a hydrogen-like model.", "At a charge of −1, it has 4 As at 2.70 Å, 3 Li at 3.15 to 3.19 Å and 1 In at 3.27 Å, where In had 4 As at 2.70 Å, 3 Li at 3.19 Å and 1 In at 3.38 Å."], "on_the_method": {"known_error": "Only two deep acceptors' levels were checked, which were 0.06 and 0.13 eV deeper than measured."}}, "run_times": {"this_property": ["Our DFT code, r²SCAN single point (24 atoms, 16 k-points): 22 s on 4 vCPUs (AMD EPYC).", "Our DFT code, r²SCAN single point (24 atoms, 72 k-points): 12 s on 16 vCPUs (AMD EPYC).", "Our DFT code, r²SCAN single point with band energies (24 atoms, 16 k-points, bands at 31 k-points): 12 s on 16 vCPUs (AMD EPYC).", "Our DFT code, r²SCAN single point with band energies, 3 runs (24 atoms, 16 k-points): from 27 s (bands at 9 k-points) to 31 s (bands at 5 k-points) on 4 vCPUs (AMD EPYC), summing to 86 s.", "Our DFT code, HSE06 single point with band energies (24 atoms, 45 k-points, bands at 1 k-point): 5.1 min on 32 vCPUs (AMD EPYC).", "Our DFT code, r²SCAN single point with band energies (24 atoms, 45 k-points, bands at 4 k-points): 12 s on 16 vCPUs (AMD EPYC).", "Our DFT code, r²SCAN DFPT Γ-point phonons, permittivity and Born charges with their ground state (24 atoms, 45 k-points, further k-points of its own for the field's response): 2.9 min on 16 vCPUs (AMD EPYC).", "pydefect, finite-size charge corrections, 9 runs: 2 to 3 s each on 4 vCPUs, summing to 21 s.", "Its runs, timed or not, include those on the perfect crystal, and the semilocal search for the defect's structures."]}}